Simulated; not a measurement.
{"formula": "NaLiReCl6", "space_group": "P-31c", "property": "magnetic ground state among collinear orders", "method": {"name": "r²SCAN", "program": "dft", "known_error": "On insulators without a U in our tests, it told rightly whether a magnet has a net moment or is an antiferromagnet in 124 of 135, missed measured ordered moments by 0.4 μB on average, and gave an order to 9 of 22 that really have none. Its competing phases and elements may have used any of our builds. Put on one zero, their energies agreed within 0.13 meV per atom in nine of ten, but about one magnetic run in fifty ended in another state."}, "notes": ["The moments are spins alone, and a site's is that within a sphere whose radius is about 0.4 of its atom's shortest bond. That holds only a third to three quarters of a 4d or 5d ion's spin.", "The values with spin–orbit coupling rest on a further run, with no atom moved and the spins started along c. All the others leave it out.", "With spin–orbit coupling a gap in r²SCAN is usually too narrow, so it needn't be nearer the real one than the gap without.", "The magnetic orders were compared without spin–orbit coupling, which is strong on Re, and can change which is lowest.", "The nearest spins form triangles, whose three spins can't all be opposed. So a non-collinear order, which this search leaves out, may be lower."], "caution": "Some of these results are doubtful; see the notes after them.", "structure": {"cell": {"a": 6.351, "c": 12.081}, "sites": [["Na", "2b", 0, 0, 0], ["Li", "2c", "1/3", "2/3", 0.25], ["Re", "2d", "2/3", "1/3", 0.25], ["Cl", "12i", 0.0211, 0.3698, 0.6371]], "relaxed_in": "r²SCAN", "starting_structure": "a calculated one from the Alexandria database"}, "values": {"magnetic_order": "antiferromagnetic", "kind_of_order_is_decided_in_this_method": true, "net_moment_μB_per_formula_unit": 0.0, "site_moments_μB": {"Re": [1.83, -1.83], "Cl": [0.05, -0.05]}, "with_spin_orbit": {"sizes_of_spin_moments_μB": {"Re": 1.79}}, "without_it_on_the_same_k_points": {"sizes_of_spin_moments_μB": {"Re": 1.83}}, "list_of_orders": [{"order": "the ground state's order (spins opposed in 2/3 of the Re–Re pairs at 6.35 Å and 2/3 at 7.07 Å)", "energy_meV_per_magnetic_atom": -5.8}, {"order": "spins opposed in 2/3 of the Re–Re pairs at 6.35 Å and half at 7.07 Å", "energy_meV_per_magnetic_atom": -5.4}, {"order": "spins opposed in 2/3 of the Re–Re pairs at 6.35 Å and 1/3 at 7.07 Å", "energy_meV_per_magnetic_atom": -4.9}, {"order": "spins opposed in none of the Re–Re pairs at 6.35 Å and all at 7.07 Å", "energy_meV_per_magnetic_atom": -2.9}, {"order": "parallel spins", "energy_meV_per_magnetic_atom": 0}]}, "ground_state": {"method": "r²SCAN", "program": "dft", "energy_above_hull_meV_per_atom": 0}, "notes_on_the_results": {"notes": ["By their coarse meshes of k-points, the list's energies can be several meV off.", "Spins are opposed in 2/3 of the Re–Re pairs at 6.35 Å and in 2/3 at 7.07 Å. The spins form alternating (110) layers, 3.2 Å apart. With its spins parallel, the net moment is 3.00 μB per formula unit, which counts the spin outside the spheres too.", "This is the lowest state found from seven collinear starts. The list's distances and energies, per Re, are from rougher runs with fewer k-points, on the structure relaxed from parallel spins. With the full k-points, and relaxed only where that promised a gain, this state lies 5.8 meV per Re below parallel spins. Relaxing this order promised next to no gain, so its structure is the one to which the parallel start relaxed. The list leaves out further states, from −1.5 up.", "The ground state's band edges weren't searched for again with spin–orbit coupling, so its gap with that may be too wide.", "Without a U, the gap in r²SCAN of a compound with moments on an open d shell can be several times too narrow."]}}